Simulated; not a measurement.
{"formula": "Cd2ScTaO6", "space_group": "P2_1/c", "property": "effective masses", "method": {"name": "r²SCAN without spin–orbit coupling or phonons, as the bare bands' conductivity masses, averaged over each edge's carriers at 300 K", "program": "The DFT code and BoltzTraP2 26.3.1", "known_error": "We have no test on bands as narrow as its holes', whose masses depend strongly on the functional, and whose real carriers often hop as small polarons, while in our tests the electrons' masses of 12 semiconductors were 8% off HSE06's."}, "notes": ["A carrier's mass is the harmonic mean over directions.", "The distance to the next band is the least at one k-point, among the states within 0.1 eV of the edge.", "The remaining notes are on the crystal's structure and ground state.", "In a wide-gap oxide of Ti, V, Nb, Ta, Mo or W, the gap in r²SCAN is typically 0 to 15% below the measured edge of absorption, by our tests."], "values": {"electron_mass_mₑ": 0.39, "electron_masses_by_direction_mₑ": {"at 3° from a": 0.33, "at 3° from the normal to the ab plane": 0.38, "along b": 0.48}, "electron_density_of_states_mass_mₑ": 0.38, "effective_density_of_conduction_states_at_300_K_per_cm3": 5.9e+18, "conduction_bottom_at": "Γ", "distance_to_the_next_conduction_band_eV": 0.8, "hole_mass_mₑ": 5.0, "hole_masses_by_direction_mₑ": {"at 13° from a": 3.8, "along b": 5.0, "at 13° from the normal to the ab plane": 7.4}, "hole_density_of_states_mass_mₑ": 6.5, "effective_density_of_valence_states_at_300_K_per_cm3": 4.2e+20, "valence_top_at": "Γ", "distance_to_the_next_valence_band_eV": 0.0}, "structure": {"cell": {"a": 5.437, "b": 5.593, "c": 9.556, "beta": 124.58}, "sites": [["Cd", "4e", 0.2604, 0.0453, 0.7499], ["Sc", "2a", 0, 0, 0], ["Ta", "2d", 0.5, 0, 0.5], ["O", "4e", 0.1523, 0.0434, 0.2577], ["O", "4e", 0.2543, 0.6898, 0.0533], ["O", "4e", 0.3741, 0.2037, 0.0587]], "relaxed_in": "r²SCAN", "starting_structure": "a calculated one from the Alexandria database"}, "ground_state": {"method": "r²SCAN", "program": "dft", "energy_above_hull_meV_per_atom": 0, "magnetic_order": "none"}, "run_times": {"this_property": ["r²SCAN single point with band energies, 6 runs (20 atoms, 36 k-points): from 6 s (bands at 67 k-points) to 30 s (bands at 320 k-points) on 16 vCPUs (Intel Xeon), summing to 2.0 min.", "r²SCAN single point with band energies (20 atoms, 36 k-points, bands at 1 k-point): 20 s on 4 vCPUs (Intel Xeon).", "BoltzTraP2, band interpolation and Boltzmann transport (20 atoms, 10 bands, 675 irreducible k-points): 30 s on 4 vCPUs (AMD EPYC).", "Together these used 36 vCPU-minutes."]}}